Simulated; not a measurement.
{"what": "One He atom of 8 eV hits bare W(100), along the normal, as an ion from a plasma would", "aimed_at": "point 12 of an evenly scattered sequence", "series": "Other records change one of the energy, the projectile, the angle, the aim and the surface.", "method": "Born–Oppenheimer dynamics on r²SCAN forces from plane-wave PAW DFT in VASP, at a cutoff of 400 eV, with the PAW files W_sv_GW and He_GW, one k-point off Γ, Gaussian smearing of 0.2 eV and no dipole correction. Our script moved the atoms by velocity Verlet, with a varying time step. The slab was relaxed in r²SCAN, to forces of 0.04 eV/Å, and starts at rest, with no thermal or zero-point motion. The He arrives as a neutral atom with 8 eV far from the surface, and stands for an ion that has been neutralised on its way in. The atoms at the slab's back are on weak springs, with friction and a mass of at least 16 daltons, so that they take up the shock as a deep solid would. Atoms over 3.6 Å to the side of the first contact have a weaker friction, which takes up what would have spread sideways, unless the projectile has touched them or they're off their sites. Spin-polarised states are tried as atoms come loose, but only for H and for those with two or more unpaired electrons when free, and not always for fast ones, which can be taken out from 1 Å beyond a bond's length. If a trial's state is lower, and the atom or group that gains the moment is loose, that gets the difference back as motion, having been pulled back by too high a state. Otherwise the difference is lost. Whatever comes clear of the slab is taken out of the cell, and its energy is corrected for the rest of its way by calculating it and the slab apart. The run ends 60 fs after the last atom had 1 eV or was on its way out, or at a limit of time or steps. It goes on for up to 510 fs after the hardest collision while a halogen, or a projectile heavier than He, is driven in and most of the energy is potential, since it may then rebound. If a bond has changed, an atom other than H is over 2 Å from its place, or the slab has gained or lost an atom, it's then relaxed with its back held, which is a sudden quench.", "surface": "The slab was cut from the bulk crystal, with 7 atomic layers. The lowest 2 are held at the bulk's places. The cell is narrower than the usual one, in which the electrons converged too slowly. That should matter little, since He of this energy hardly moves W. For this impact it was thickened by 1.6 Å of its crystal. The cell is W₆₄, over 80 Å², and 11.1 Å thick. Here only 8 atoms count as its back, and the rest are free. In r²SCAN its top layer relaxed into the c(2×2) zigzag, with its atoms 0.28 Å to either side of their ideal places.", "known_errors": "This is one trajectory, and no yield or mean. The first collision changes smoothly with the aim and the energy, but what leaves and what damage stays can change wholly with a shift of a few tenths of an Å, as a real surface's vibrations would bring. The surface is undamaged, where one under a plasma is soon disordered. The electrons stay in their ground state, so an ion's neutralisation energy and any heating of the electrons are left out. Along the part of its path that lies no more than 1 Å outside the slab, Lindhard and Scharff's formula puts the projectile's loss to them at 0.4 eV (6% of its energy), which is only a rough guide for so slow an atom. The usual cells' sizes and frictions were tested with the learned potential NEP89 and a ZBL repulsion, on 780 impacts of Ar at 25 to 75 eV on 13 surfaces, against cells of about 800 to 1,500 atoms, which for the amorphous ones were wider but no deeper. The projectile's fate was the same in 97%, and the energy that it kept differed by a mean 0.4% of the impact's. Where either cell lost an atom off its top, both lost as many in about 70%. The counts of broken bonds differed by 28% of their mean. In r²SCAN this method passed our check against measured scattering and trapping of noble gases on Pt and W, which doesn't test damage or sputtering. For Xe of 4 to 14 eV on Pt(111), the 89 of 96 trajectories that left at the measured angles lost a mean 47% of their energy, against 53% measured at 800 K (Rettner, Barker and Bethune, Phys. Rev. Lett. 67, 2183 (1991), read off a later replot). Their mean error was 11% of the loss, and 34% of its larger changes, of which 94% had the right sign. That met the mark that we had set beforehand. Of He atoms of 8, 15 and 25 eV on W(100), in a narrower cell of 64 atoms with the c(2×2) reconstruction, 0 of 32, 4 of 32, 9 of 32 weren't reflected, which a thin slab and a short run overstate, against 1%, 6%, 20% measured (van Gorkum and Kornelsen, Radiat. Eff. 52, 25 (1980)). That met the mark that we had set beforehand.", "depths": "Depths count down from the host's top, which is the highest atom of its own elements in the slab at rest, outside any loose molecule, and are negative above that. Bonds are judged by distance.", "first_atoms_near_the_line_of_flight_in_r²SCAN": [{"atom": "W", "depth_Å": 0.0, "off_the_line_by_Å": 1.08, "bonded_to": "9 W", "its_shortest_bond_Å": 2.49, "Bader_charge_e": -0.11}, {"atom": "W", "depth_Å": 1.5, "off_the_line_by_Å": 1.44, "bonded_to": "13 W", "its_shortest_bond_Å": 2.49, "Bader_charge_e": 0.07}, {"atom": "W", "depth_Å": 3.1, "off_the_line_by_Å": 0.83, "bonded_to": "14 W", "its_shortest_bond_Å": 2.72, "Bader_charge_e": 0.02}, {"atom": "W", "depth_Å": 4.66, "off_the_line_by_Å": 1.48, "bonded_to": "14 W", "its_shortest_bond_Å": 2.72, "Bader_charge_e": 0.03}], "outcome_in_r²SCAN": "The He is reflected, and keeps 7.31 eV (91.4% of its energy). Nothing else leaves within 115 fs. No bond is left broken or new.", "the_trajectory_in_r²SCAN": {"fs": 115, "steps": 80, "the_projectile's_greatest_depth_Å": -0.28, "its_closest_approaches_Å": {"W": 1.4}, "what_came_clear": [{"what": "He", "through": "the top", "clear_after_fs": 52, "kinetic_energy_far_away_eV": 7.31, "degrees_from_the_normal": 11, "turned_by_degrees": 169, "cost_of_the_rest_of_its_way_when_taken_out_eV": -0.01}], "greatest_kinetic_energy_of_one_of_the_slab's_atoms_eV": {"W": {"in_the_trajectory": 0.18, "from_a_head-on_collision_of_two_free_atoms": 0.67}}, "where_the_energy_is_at_the_end_eV": {"the_motion_of_all_that_left": 7.31, "the_motion_of_all_that_stayed": 0.16, "potential_energy": 0.43, "taken_up_by_friction": 0.03, "lost_by_the_total's_error": 0.06}, "some_steps": {"columns": ["fs", "the projectile's depth, Å", "its kinetic energy, eV", "its nearest atom, Å", "the slab's kinetic energy, eV", "the potential energy, eV"], "rows": [[0.7, -3.32, 7.97, "W 3.49", 0.0, 0.03], [4.0, -2.67, 7.9, "W 2.88", 0.0, 0.1], [7.3, -2.02, 7.7, "W 2.29", 0.0, 0.29], [10.7, -1.37, 6.87, "W 1.75", 0.0, 1.12], [14.7, -0.76, 3.47, "W 1.40", 0.04, 4.54], [19.2, -0.44, 4.99, "W 1.78", 0.16, 2.85], [23.5, -0.29, 4.14, "W 1.73", 0.19, 3.67], [34.1, -0.76, 3.65, "W 1.51", 0.43, 3.94], [38.4, -1.41, 6.24, "W 1.82", 0.52, 1.24], [42.0, -2.05, 7.01, "W 2.31", 0.51, 0.48], [49.0, -3.33, 7.29, "W 3.46", 0.45, 0.21], [91.3, null, null, null, 0.18, 0.43]]}}, "the_hardest_collision": {"about": "The step with the greatest force on the projectile, before anything had left. Its potential energy counts from the slab at rest and the projectile far away, and is a single point in each method on r²SCAN's structures. ", "fs": 14.7, "depth_Å": -0.76, "nearest_atom": "W", "distance_Å": 1.4, "r²SCAN_force_eV_per_Å": 16.5, "the_projectile's_kinetic_energy_eV": 3.47, "potential_energy_eV": {"r²SCAN": 4.53, "r²SCAN+rVV10": 4.49, "PBEsol": 4.23, "RPBE": 4.83}, "the_methods'_spread": "0.60 eV, which is 7% of the impact's energy"}, "starting_structure": {"about": "36 atoms at and beneath the first contact, relaxed in r²SCAN. All places are in Cartesian Å, with x and y from the aim, and z from the host's top. The line of flight crosses x = y = 0 at z = 2.00.", "cell": [[0.0, 8.942, 0.0], [-8.942, -4.471, 0.0], [0.0, 0.0, 25.1]], "atoms": ["W 0.24 1.05 0.00", "W -1.97 -1.74 0.00", "W 2.50 -1.74 0.00", "W -1.97 2.73 0.00", "W 0.24 -3.42 0.00", "W 2.50 2.74 0.00", "W -4.24 1.06 0.00", "W 4.71 1.06 0.00", "W 0.25 -1.42 -1.50", "W -1.98 0.74 -1.50", "W 2.49 0.74 -1.50", "W 0.25 3.05 -1.50", "W -1.98 -3.73 -1.50", "W -4.22 -1.42 -1.50", "W 2.49 -3.73 -1.50", "W 4.72 -1.42 -1.50", "W 0.25 0.79 -3.10", "W -1.98 -1.47 -3.10", "W 2.49 -1.47 -3.10", "W -1.98 3.00 -3.10", "W 0.25 -3.68 -3.10", "W 2.49 3.00 -3.10", "W -4.22 0.79 -3.10", "W 4.72 0.79 -3.10", "W 0.26 -1.45 -4.66", "W -1.98 0.78 -4.66", "W 2.49 0.78 -4.66", "W 0.26 3.02 -4.66", "W -1.98 -3.69 -4.66", "W 2.49 -3.69 -4.66", "W -4.22 -1.45 -4.66", "W 4.73 -1.45 -4.66", "W 0.26 0.78 -6.27", "W -1.97 -1.45 -6.27", "W 2.50 -1.45 -6.27", "W -1.97 3.02 -6.27"]}, "run_times": ["r²SCAN relaxation in VASP, 3 runs (64 atoms): 2,251 to 3,655 s each on 32 vCPUs (AMD EPYC).", "single points of a free atom or molecule in VASP, in several spin states (r²SCAN) (1 atoms): 33 s on 16 vCPUs (AMD EPYC).", "a leg of a r²SCAN trajectory in VASP (65 atoms): 4,560 s on 32 vCPUs (AMD EPYC).", "single points in VASP (r²SCAN, r²SCAN+rVV10, PBEsol, RPBE), 2 runs (64 to 65 atoms): 1,004 to 1,292 s each on 32 vCPUs (Intel Xeon).", "single points of a free atom or molecule in VASP, in several spin states (r²SCAN, r²SCAN+rVV10, PBEsol, RPBE) (1 atoms): 79 s on 16 vCPUs (AMD EPYC).", "r²SCAN single point in VASP, with Bader's charges by critic2 (64 atoms): 726 s on 32 vCPUs (Intel Xeon)."]}